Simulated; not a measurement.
{"formula": "AlV2F9", "space_group": "P-3m1", "property": "band gap", "method": {"name": "HSE06, without phonons or spin–orbit coupling", "program": "dft", "known_error": "In our tests on 44 magnetic insulators of 3d metals, HSE06 missed the measured gap, mostly an edge of absorption, by 0.7 eV on average, and was usually too wide."}, "notes": ["HSE06's band edges were sought on its k-mesh, at points where the ground state's bands lie at or near their edges, and where its own levels pointed to a narrower gap. So a place that symmetry doesn't fix is usually taken from those bands, and is only rough.", "Excitations within a partly filled d shell can absorb light far below this gap.", "Coordinates of k are in the reciprocal axes of the conventional cell.", "The remaining notes are on the crystal's structure and ground state.", "r²SCAN+U can choose the wrong magnetic order, or give one to a crystal that really has none."], "caution": "The crystal's structure or ground state is in some doubt; see the notes after the results.", "structure": {"cell": {"a": 5.348, "c": 6.552}, "sites": [["Al", "1a", 0, 0, 0], ["V", "2d", "1/3", "2/3", 0.3238], ["F", "3f", 0.5, 0, 0.5], ["F", "6i", 0.1597, 0.8403, 0.1575]], "relaxed_in": "r²SCAN+U (U = 1 eV on V)", "starting_structure": "a calculated one, made by putting other elements into a structure from the Materials Project or the Crystallography Open Database and relaxing it with the learned potential PET-OMat"}, "values": {"band_gap_eV": 3.48, "gap_type": "indirect", "valence_top_at": "M", "conduction_bottom_at": "Γ", "least_direct_gap_eV": 3.71, "least_direct_gap_at": "near k = (0, 0.25, 0.25)", "sizes_of_the_largest_moments_within_atomic_spheres_μB": {"V": 1.54}}, "ground_state": {"method": "r²SCAN+U", "program": "dft", "energy_above_hull_meV_per_atom": 24, "band_gap_eV": 1.66, "magnetic_order": "antiferromagnetic", "kind_of_order_is_decided_in_this_method": false}, "notes_on_the_results": {"notes": ["The remaining notes are on the crystal's structure and ground state.", "The magnetic order is undecided, since a last start reached a state below the one that is given, and no other orders were tried there.", "Relaxed from bonds that are long and short in turn from ion to ion, which the starting structure's symmetry forbids, the crystal reaches a state with parallel spins that lies 7.2 meV per V below the state that is given, with a gap of about 1.5 eV. That shifts atoms by up to 0.10 Å, and the gain includes any tilts or other moves that come with it. So it would distort, and the values are the undistorted crystal's."]}, "run_times": {"this_property": ["HSE06 single point with band energies (12 atoms, 4×4×4 k-mesh, bands at 2 k-points, spin-polarised): 50 s on 16 vCPUs (AMD EPYC)."]}}